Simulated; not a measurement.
{"formula": "Sc4Te5Se", "space_group": "C2/m", "property": "band gap", "method": {"name": "HSE06, without phonons or spin–orbit coupling, but for the values that name the coupling", "program": "dft", "known_error": "In our tests HSE06 closed several narrow gaps, of up to 0.3 eV, and an optical one of 0.75 eV. A zero can also be false where the real crystal has a lower symmetry."}, "notes": ["The calculation keeps the crystal's symmetry, so it could miss a gap that needs orbitals or charges to order, or atoms to pair."], "structure": {"cell": {"a": 17.683, "b": 4.023, "c": 8.208, "beta": 102.94}, "sites": [["Sc", "4i", 0.1662, 0, 0.5882], ["Sc", "4i", 0.4974, 0, 0.2512], ["Te", "2a", 0, 0, 0], ["Te", "4i", 0.335, 0, 0.6698], ["Te", "4i", 0.3349, 0, 0.1662], ["Se", "2c", 0, 0, 0.5]], "relaxed_in": "r²SCAN+rVV10", "starting_structure": "a calculated one from the Alexandria database"}, "values": {"band_gap_eV": 0.0, "band_gap_with_spin_orbit_eV": 0.0}, "ground_state": {"method": "r²SCAN+rVV10", "program": "dft", "energy_above_hull_meV_per_atom": 90, "band_gap_eV": 0.0, "band_gap_with_spin_orbit_eV": 0.0, "magnetic_order": "none"}, "notes_on_the_results": {"notes": ["The valence and conduction bands overlap, by at least 0.19 eV.", "When HSE06 is made self-consistent with spin–orbit coupling, any gap is still under 0.05 eV."]}, "run_times": {"this_property": ["HSE06 single point with band energies (10 atoms, 64 k-points, bands at 6 k-points): 3.4 min on 16 vCPUs (AMD EPYC).", "HSE06+SOC single point with band energies (10 atoms, 64 k-points, bands at 1 k-point): 24 min on 32 vCPUs (AMD EPYC).", "Together these used 14 vCPU-hours."]}}